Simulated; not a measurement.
{"series": "on Si(100)-(2×1), with one OH and one H on each dimer, and every OH on the same side of the row: a precursor of Al binds at O–H and loses Me as CH₄", "what_changes": "the rest of the precursor", "about": "These values are gathered from the members' own records, and the series may have further members that aren't given here. A pair of members is compared in the methods that have both. The methods disagree on it if two put it in opposite orders, each by more than any stated margin, and it's otherwise too close to tell if one is within that margin. Signs are counted likewise. A percentage is null where the mean size is within the margin. Agreement between methods doesn't show that they're right.", "quantities": [{"quantity": "the barrier from the lowest earlier minimum on the surface to the saddle, in eV", "methods_and_checks": ["Plane-wave PAW DFT on slabs in VASP 6.6.1, with no zero-point terms. A learned potential proposed the structures, r²SCAN+rVV10 converged them, and any other method is a single point on those. This sort of step missed our check against measurements. Against 4 measured apparent activation energies, of silanes with silica's OH and of water with Al–CH₃, with zero-point terms added, r²SCAN+rVV10 was off by 0.27 eV on average (31% of their mean size), and too low in 2. On the same structures the error was 0.26 eV (30%) in HSE06-D3(BJ), 0.28 eV (33%) in rev-vdW-DF2, 0.48 eV (56%) in RPBE. Of 5 differences over 0.3 eV between those cases, r²SCAN+rVV10 had the right sign in 3, and was off by 0.45 eV (55%) on average. One reference was measured in supercritical CO₂, and one is our slope through two measured rates. No barrier of a metal precursor, or on a nitride, was checked. As a rough test of energies, one molecule's ligand exchanges in r²SCAN+rVV10 released this share of a whole cycle's measured heat, which includes the film's condensation: 72% for Al₂O₃. These checks, and any counts of repeated searches, are from calculations in our DFT code, another code. On our DFT code's structures for 81 cases, VASP's barriers and energies differed from that code's by a mean 0.016 eV in r²SCAN+rVV10 (1.4% of their mean size), by 0.009 eV or less in HSE06-D3(BJ) and RPBE (under 1%), and by 0.031 eV in rev-vdW-DF2 (3%). In the 38 quickest of 64 cases that were repeated whole, r²SCAN+rVV10's values differed by a median 0.013 eV (1%). But three of those searches ended with another path or site, and had values up to fourfold, or 1.5 eV, apart. RPBE has no dispersion term, so can put a state that dispersion binds, as it does a large adsorbed molecule, far too high. The methods' agreement is therefore also counted without it. A value “on a cluster” is a hybrid's on the slab, corrected to the named method on a cluster that is cut from it, and so isn't independent of that hybrid's."], "members": [{"member": "AlMe₂(OiPr) monomer", "r²SCAN+rVV10": 0.74, "HSE06-D3(BJ)": 0.78, "rev-vdW-DF2": 0.74, "RPBE": 0.57, "ωB97M-V on a cluster": 0.91}, {"member": "AlMe₃ monomer", "r²SCAN+rVV10": 0.67, "CCSD(T) on a cluster": 0.82, "HSE06-D3(BJ)": 0.68, "rev-vdW-DF2": 0.63, "RPBE": 0.4, "ωB97M-V on a cluster": 0.82}], "agreement": {"margin": 0.03, "all methods but RPBE and ωB97M-V on a cluster and CCSD(T) on a cluster": {"on_each_member's_sign": {"agree": 2, "disagree": 0}, "on_each_pair's_order": {"agree": 1, "disagree": 0}}, "all methods": {"on_each_member's_sign": {"agree": 2, "disagree": 0}, "on_each_pair's_order": {"agree": 1, "disagree": 0}}, "HSE06-D3(BJ) against r²SCAN+rVV10": {"on_each_member's_sign": {"agree": 2, "disagree": 0}, "on_each_pair's_order": {"agree": 1, "disagree": 0}, "mean_difference": 0.025, "mean_absolute_difference_as_percent_of_the_mean_size": 3.5, "mean_absolute_difference_in_changes_between_members_as_percent_of_their_mean_size": 42.9}, "rev-vdW-DF2 against r²SCAN+rVV10": {"on_each_member's_sign": {"agree": 2, "disagree": 0}, "on_each_pair's_order": {"agree": 1, "disagree": 0}, "mean_difference": -0.02, "mean_absolute_difference_as_percent_of_the_mean_size": 2.8, "mean_absolute_difference_in_changes_between_members_as_percent_of_their_mean_size": 57.1}, "RPBE against r²SCAN+rVV10": {"on_each_member's_sign": {"agree": 2, "disagree": 0}, "on_each_pair's_order": {"agree": 1, "disagree": 0}, "mean_difference": -0.22, "mean_absolute_difference_as_percent_of_the_mean_size": 31.2, "mean_absolute_difference_in_changes_between_members_as_percent_of_their_mean_size": 142.9}, "ωB97M-V on a cluster against r²SCAN+rVV10": {"on_each_member's_sign": {"agree": 2, "disagree": 0}, "on_each_pair's_order": {"agree": 1, "disagree": 0}, "mean_difference": 0.16, "mean_absolute_difference_as_percent_of_the_mean_size": 22.7, "mean_absolute_difference_in_changes_between_members_as_percent_of_their_mean_size": 28.6}}}, {"quantity": "the largest rise on the whole way from the reactants to the products, any desorption included, in eV", "methods_and_checks": ["Plane-wave PAW DFT on slabs in VASP 6.6.1, with no zero-point terms. A learned potential proposed the structures, r²SCAN+rVV10 converged them, and any other method is a single point on those. This sort of step missed our check against measurements. Against 4 measured apparent activation energies, of silanes with silica's OH and of water with Al–CH₃, with zero-point terms added, r²SCAN+rVV10 was off by 0.27 eV on average (31% of their mean size), and too low in 2. On the same structures the error was 0.26 eV (30%) in HSE06-D3(BJ), 0.28 eV (33%) in rev-vdW-DF2, 0.48 eV (56%) in RPBE. Of 5 differences over 0.3 eV between those cases, r²SCAN+rVV10 had the right sign in 3, and was off by 0.45 eV (55%) on average. One reference was measured in supercritical CO₂, and one is our slope through two measured rates. No barrier of a metal precursor, or on a nitride, was checked. As a rough test of energies, one molecule's ligand exchanges in r²SCAN+rVV10 released this share of a whole cycle's measured heat, which includes the film's condensation: 72% for Al₂O₃. These checks, and any counts of repeated searches, are from calculations in our DFT code, another code. On our DFT code's structures for 81 cases, VASP's barriers and energies differed from that code's by a mean 0.016 eV in r²SCAN+rVV10 (1.4% of their mean size), by 0.009 eV or less in HSE06-D3(BJ) and RPBE (under 1%), and by 0.031 eV in rev-vdW-DF2 (3%). In the 38 quickest of 64 cases that were repeated whole, r²SCAN+rVV10's values differed by a median 0.013 eV (1%). But three of those searches ended with another path or site, and had values up to fourfold, or 1.5 eV, apart. RPBE has no dispersion term, so can put a state that dispersion binds, as it does a large adsorbed molecule, far too high. The methods' agreement is therefore also counted without it. A value “on a cluster” is a hybrid's on the slab, corrected to the named method on a cluster that is cut from it, and so isn't independent of that hybrid's."], "members": [{"member": "AlMe₂(OiPr) monomer", "r²SCAN+rVV10": 0.74, "HSE06-D3(BJ)": 0.78, "rev-vdW-DF2": 0.74, "RPBE": 0.57, "ωB97M-V on a cluster": 0.91}, {"member": "AlMe₃ monomer", "r²SCAN+rVV10": 0.67, "CCSD(T) on a cluster": 0.82, "HSE06-D3(BJ)": 0.68, "rev-vdW-DF2": 0.63, "RPBE": 0.4, "ωB97M-V on a cluster": 0.82}], "agreement": {"margin": 0.03, "all methods but RPBE and ωB97M-V on a cluster and CCSD(T) on a cluster": {"on_each_member's_sign": {"agree": 2, "disagree": 0}, "on_each_pair's_order": {"agree": 1, "disagree": 0}}, "all methods": {"on_each_member's_sign": {"agree": 2, "disagree": 0}, "on_each_pair's_order": {"agree": 1, "disagree": 0}}, "HSE06-D3(BJ) against r²SCAN+rVV10": {"on_each_member's_sign": {"agree": 2, "disagree": 0}, "on_each_pair's_order": {"agree": 1, "disagree": 0}, "mean_difference": 0.025, "mean_absolute_difference_as_percent_of_the_mean_size": 3.5, "mean_absolute_difference_in_changes_between_members_as_percent_of_their_mean_size": 42.9}, "rev-vdW-DF2 against r²SCAN+rVV10": {"on_each_member's_sign": {"agree": 2, "disagree": 0}, "on_each_pair's_order": {"agree": 1, "disagree": 0}, "mean_difference": -0.02, "mean_absolute_difference_as_percent_of_the_mean_size": 2.8, "mean_absolute_difference_in_changes_between_members_as_percent_of_their_mean_size": 57.1}, "RPBE against r²SCAN+rVV10": {"on_each_member's_sign": {"agree": 2, "disagree": 0}, "on_each_pair's_order": {"agree": 1, "disagree": 0}, "mean_difference": -0.22, "mean_absolute_difference_as_percent_of_the_mean_size": 31.2, "mean_absolute_difference_in_changes_between_members_as_percent_of_their_mean_size": 142.9}, "ωB97M-V on a cluster against r²SCAN+rVV10": {"on_each_member's_sign": {"agree": 2, "disagree": 0}, "on_each_pair's_order": {"agree": 1, "disagree": 0}, "mean_difference": 0.16, "mean_absolute_difference_as_percent_of_the_mean_size": 22.7, "mean_absolute_difference_in_changes_between_members_as_percent_of_their_mean_size": 28.6}}}, {"quantity": "the saddle's energy from the gas, in eV", "methods_and_checks": ["Plane-wave PAW DFT on slabs in VASP 6.6.1, with no zero-point terms. A learned potential proposed the structures, r²SCAN+rVV10 converged them, and any other method is a single point on those. This sort of step missed our check against measurements. Against 4 measured apparent activation energies, of silanes with silica's OH and of water with Al–CH₃, with zero-point terms added, r²SCAN+rVV10 was off by 0.27 eV on average (31% of their mean size), and too low in 2. On the same structures the error was 0.26 eV (30%) in HSE06-D3(BJ), 0.28 eV (33%) in rev-vdW-DF2, 0.48 eV (56%) in RPBE. Of 5 differences over 0.3 eV between those cases, r²SCAN+rVV10 had the right sign in 3, and was off by 0.45 eV (55%) on average. One reference was measured in supercritical CO₂, and one is our slope through two measured rates. No barrier of a metal precursor, or on a nitride, was checked. As a rough test of energies, one molecule's ligand exchanges in r²SCAN+rVV10 released this share of a whole cycle's measured heat, which includes the film's condensation: 72% for Al₂O₃. These checks, and any counts of repeated searches, are from calculations in our DFT code, another code. On our DFT code's structures for 81 cases, VASP's barriers and energies differed from that code's by a mean 0.016 eV in r²SCAN+rVV10 (1.4% of their mean size), by 0.009 eV or less in HSE06-D3(BJ) and RPBE (under 1%), and by 0.031 eV in rev-vdW-DF2 (3%). In the 38 quickest of 64 cases that were repeated whole, r²SCAN+rVV10's values differed by a median 0.013 eV (1%). But three of those searches ended with another path or site, and had values up to fourfold, or 1.5 eV, apart. RPBE has no dispersion term, so can put a state that dispersion binds, as it does a large adsorbed molecule, far too high. The methods' agreement is therefore also counted without it. A value “on a cluster” is a hybrid's on the slab, corrected to the named method on a cluster that is cut from it, and so isn't independent of that hybrid's."], "members": [{"member": "AlMe₂(OiPr) monomer", "r²SCAN+rVV10": -1.01, "HSE06-D3(BJ)": -0.96, "rev-vdW-DF2": -0.89, "RPBE": 0.33, "ωB97M-V on a cluster": -0.83}, {"member": "AlMe₃ monomer", "r²SCAN+rVV10": -0.67, "CCSD(T) on a cluster": -0.5, "HSE06-D3(BJ)": -0.63, "rev-vdW-DF2": -0.58, "RPBE": 0.24, "ωB97M-V on a cluster": -0.51}], "agreement": {"margin": 0.03, "all methods but RPBE and ωB97M-V on a cluster and CCSD(T) on a cluster": {"on_each_member's_sign": {"agree": 2, "disagree": 0}, "on_each_pair's_order": {"agree": 1, "disagree": 0}}, "all methods": {"on_each_member's_sign": {"agree": 0, "disagree": 2}, "on_each_pair's_order": {"agree": 0, "disagree": 1}}, "HSE06-D3(BJ) against r²SCAN+rVV10": {"on_each_member's_sign": {"agree": 2, "disagree": 0}, "on_each_pair's_order": {"agree": 1, "disagree": 0}, "mean_difference": 0.045, "mean_absolute_difference_as_percent_of_the_mean_size": 5.4, "mean_absolute_difference_in_changes_between_members_as_percent_of_their_mean_size": 2.9}, "rev-vdW-DF2 against r²SCAN+rVV10": {"on_each_member's_sign": {"agree": 2, "disagree": 0}, "on_each_pair's_order": {"agree": 1, "disagree": 0}, "mean_difference": 0.105, "mean_absolute_difference_as_percent_of_the_mean_size": 12.5, "mean_absolute_difference_in_changes_between_members_as_percent_of_their_mean_size": 8.8}, "RPBE against r²SCAN+rVV10": {"on_each_member's_sign": {"agree": 0, "disagree": 2}, "on_each_pair's_order": {"agree": 0, "disagree": 1}, "mean_difference": 1.12, "mean_absolute_difference_as_percent_of_the_mean_size": 133.9, "mean_absolute_difference_in_changes_between_members_as_percent_of_their_mean_size": 126.5}, "ωB97M-V on a cluster against r²SCAN+rVV10": {"on_each_member's_sign": {"agree": 2, "disagree": 0}, "on_each_pair's_order": {"agree": 1, "disagree": 0}, "mean_difference": 0.17, "mean_absolute_difference_as_percent_of_the_mean_size": 20.2, "mean_absolute_difference_in_changes_between_members_as_percent_of_their_mean_size": 5.9}}}, {"quantity": "the adsorption energy, in eV", "methods_and_checks": ["Plane-wave PAW DFT on slabs in VASP 6.6.1, with no zero-point terms. A learned potential proposed the structures, r²SCAN+rVV10 converged them, and any other method is a single point on those. This sort of step missed our check against measurements. Against 4 measured apparent activation energies, of silanes with silica's OH and of water with Al–CH₃, with zero-point terms added, r²SCAN+rVV10 was off by 0.27 eV on average (31% of their mean size), and too low in 2. On the same structures the error was 0.26 eV (30%) in HSE06-D3(BJ), 0.28 eV (33%) in rev-vdW-DF2, 0.48 eV (56%) in RPBE. Of 5 differences over 0.3 eV between those cases, r²SCAN+rVV10 had the right sign in 3, and was off by 0.45 eV (55%) on average. One reference was measured in supercritical CO₂, and one is our slope through two measured rates. No barrier of a metal precursor, or on a nitride, was checked. As a rough test of energies, one molecule's ligand exchanges in r²SCAN+rVV10 released this share of a whole cycle's measured heat, which includes the film's condensation: 72% for Al₂O₃. These checks, and any counts of repeated searches, are from calculations in our DFT code, another code. On our DFT code's structures for 81 cases, VASP's barriers and energies differed from that code's by a mean 0.016 eV in r²SCAN+rVV10 (1.4% of their mean size), by 0.009 eV or less in HSE06-D3(BJ) and RPBE (under 1%), and by 0.031 eV in rev-vdW-DF2 (3%). In the 38 quickest of 64 cases that were repeated whole, r²SCAN+rVV10's values differed by a median 0.013 eV (1%). But three of those searches ended with another path or site, and had values up to fourfold, or 1.5 eV, apart. RPBE has no dispersion term, so can put a state that dispersion binds, as it does a large adsorbed molecule, far too high. The methods' agreement is therefore also counted without it. A value “on a cluster” is a hybrid's on the slab, corrected to the named method on a cluster that is cut from it, and so isn't independent of that hybrid's."], "members": [{"member": "AlMe₂(OiPr) monomer", "r²SCAN+rVV10": -1.76, "HSE06-D3(BJ)": -1.74, "rev-vdW-DF2": -1.63, "RPBE": -0.24, "ωB97M-V on a cluster": -1.74}, {"member": "AlMe₃ monomer", "r²SCAN+rVV10": -1.33, "CCSD(T) on a cluster": -1.33, "HSE06-D3(BJ)": -1.31, "rev-vdW-DF2": -1.21, "RPBE": -0.16, "ωB97M-V on a cluster": -1.33}], "agreement": {"margin": 0.03, "all methods but RPBE and ωB97M-V on a cluster and CCSD(T) on a cluster": {"on_each_member's_sign": {"agree": 2, "disagree": 0}, "on_each_pair's_order": {"agree": 1, "disagree": 0}}, "all methods": {"on_each_member's_sign": {"agree": 2, "disagree": 0}, "on_each_pair's_order": {"agree": 1, "disagree": 0}}, "HSE06-D3(BJ) against r²SCAN+rVV10": {"on_each_member's_sign": {"agree": 2, "disagree": 0}, "on_each_pair's_order": {"agree": 1, "disagree": 0}, "mean_difference": 0.02, "mean_absolute_difference_as_percent_of_the_mean_size": 1.3, "mean_absolute_difference_in_changes_between_members_as_percent_of_their_mean_size": 0.0}, "rev-vdW-DF2 against r²SCAN+rVV10": {"on_each_member's_sign": {"agree": 2, "disagree": 0}, "on_each_pair's_order": {"agree": 1, "disagree": 0}, "mean_difference": 0.125, "mean_absolute_difference_as_percent_of_the_mean_size": 8.1, "mean_absolute_difference_in_changes_between_members_as_percent_of_their_mean_size": 2.3}, "RPBE against r²SCAN+rVV10": {"on_each_member's_sign": {"agree": 2, "disagree": 0}, "on_each_pair's_order": {"agree": 1, "disagree": 0}, "mean_difference": 1.35, "mean_absolute_difference_as_percent_of_the_mean_size": 87.1, "mean_absolute_difference_in_changes_between_members_as_percent_of_their_mean_size": 81.4}, "ωB97M-V on a cluster against r²SCAN+rVV10": {"on_each_member's_sign": {"agree": 2, "disagree": 0}, "on_each_pair's_order": {"agree": 1, "disagree": 0}, "mean_difference": 0.01, "mean_absolute_difference_as_percent_of_the_mean_size": 0.6, "mean_absolute_difference_in_changes_between_members_as_percent_of_their_mean_size": 4.7}}}, {"quantity": "the reaction energy, in eV", "methods_and_checks": ["Plane-wave PAW DFT on slabs in VASP 6.6.1, with no zero-point terms. A learned potential proposed the structures, r²SCAN+rVV10 converged them, and any other method is a single point on those. This sort of step missed our check against measurements. Against 4 measured apparent activation energies, of silanes with silica's OH and of water with Al–CH₃, with zero-point terms added, r²SCAN+rVV10 was off by 0.27 eV on average (31% of their mean size), and too low in 2. On the same structures the error was 0.26 eV (30%) in HSE06-D3(BJ), 0.28 eV (33%) in rev-vdW-DF2, 0.48 eV (56%) in RPBE. Of 5 differences over 0.3 eV between those cases, r²SCAN+rVV10 had the right sign in 3, and was off by 0.45 eV (55%) on average. One reference was measured in supercritical CO₂, and one is our slope through two measured rates. No barrier of a metal precursor, or on a nitride, was checked. As a rough test of energies, one molecule's ligand exchanges in r²SCAN+rVV10 released this share of a whole cycle's measured heat, which includes the film's condensation: 72% for Al₂O₃. These checks, and any counts of repeated searches, are from calculations in our DFT code, another code. On our DFT code's structures for 81 cases, VASP's barriers and energies differed from that code's by a mean 0.016 eV in r²SCAN+rVV10 (1.4% of their mean size), by 0.009 eV or less in HSE06-D3(BJ) and RPBE (under 1%), and by 0.031 eV in rev-vdW-DF2 (3%). In the 38 quickest of 64 cases that were repeated whole, r²SCAN+rVV10's values differed by a median 0.013 eV (1%). But three of those searches ended with another path or site, and had values up to fourfold, or 1.5 eV, apart. RPBE has no dispersion term, so can put a state that dispersion binds, as it does a large adsorbed molecule, far too high. The methods' agreement is therefore also counted without it. A value “on a cluster” is a hybrid's on the slab, corrected to the named method on a cluster that is cut from it, and so isn't independent of that hybrid's."], "members": [{"member": "AlMe₂(OiPr) monomer", "r²SCAN+rVV10": -2.65, "HSE06-D3(BJ)": -2.59, "rev-vdW-DF2": -2.49, "RPBE": -1.7}, {"member": "AlMe₃ monomer", "r²SCAN+rVV10": -2.58, "HSE06-D3(BJ)": -2.51, "rev-vdW-DF2": -2.45, "RPBE": -1.9}], "agreement": {"margin": 0.03, "all methods but RPBE": {"on_each_member's_sign": {"agree": 2, "disagree": 0}, "on_each_pair's_order": {"agree": 1, "disagree": 0}}, "all methods": {"on_each_member's_sign": {"agree": 2, "disagree": 0}, "on_each_pair's_order": {"agree": 0, "disagree": 1}}, "HSE06-D3(BJ) against r²SCAN+rVV10": {"on_each_member's_sign": {"agree": 2, "disagree": 0}, "on_each_pair's_order": {"agree": 1, "disagree": 0}, "mean_difference": 0.065, "mean_absolute_difference_as_percent_of_the_mean_size": 2.5, "mean_absolute_difference_in_changes_between_members_as_percent_of_their_mean_size": 14.3}, "rev-vdW-DF2 against r²SCAN+rVV10": {"on_each_member's_sign": {"agree": 2, "disagree": 0}, "on_each_pair's_order": {"agree": 1, "disagree": 0}, "mean_difference": 0.145, "mean_absolute_difference_as_percent_of_the_mean_size": 5.5, "mean_absolute_difference_in_changes_between_members_as_percent_of_their_mean_size": 42.9}, "RPBE against r²SCAN+rVV10": {"on_each_member's_sign": {"agree": 2, "disagree": 0}, "on_each_pair's_order": {"agree": 0, "disagree": 1}, "mean_difference": 0.815, "mean_absolute_difference_as_percent_of_the_mean_size": 31.2, "mean_absolute_difference_in_changes_between_members_as_percent_of_their_mean_size": 385.7}}}]}